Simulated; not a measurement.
{"layers_of": "C", "formula": "C", "series": "Only the coverage changes.", "face": "Ru(0001)", "about": "Part of a network of reactions for the thermal atomic layer deposition of Ru on itself. The slab was cut from the crystal at rev-vdW-DF2's lattice (a = 2.711, c = 4.276 Å), and is 6.4 Å thick, with its lowest 50% of atoms held. In rev-vdW-DF2's tests of this slab with Cl, CO and an adatom, a finer k-mesh than the energies' moved an energy of adsorption by up to 0.01 eV (0.5%), a wider cell (where the site was the same) by 0.01 eV (0.6%), and more held layers by 0.07 eV (3.3%), where the percentages are of those energies' mean size.", "method": "Plane-wave PAW DFT in our DFT code. rev-vdW-DF2 made the structures and vibrations, from starts that learned potentials proposed, and r²SCAN+rVV10, optB88-vdW and RPBE are single points on those structures. optB88-vdW is close kin to rev-vdW-DF2, so their agreement shows little. RPBE has no dispersion, so it binds large fragments too weakly, to the slab and to each other. A star marks what is adsorbed. Energies are electronic, with no zero-point energy unless they say so. PET-MAD ran with D3 dispersion. The slab is Ru64, with its lowest 32 atoms held, in a cell of 1.02 nm² by 22.5 Å, with a dipole correction. Its k-mesh is 2×2 shifted for structures and 3×3 shifted for energies, which are extrapolated from a Gaussian smearing of 0.2 eV. Each energy had a search for lower electronic states. rev-vdW-DF2's also tested for a magnet, and the other methods have spin only where it found one. Each layer is the lowest that was found with every copy whole and touching the slab, and with no atom of the slab over about 1.8 Å from its site. It has to repeat with the cell, so an order that doesn't fit is missed. Copies may not come within bonding distance, of about 1.25 single bonds, except by metal, Si or B atoms, or as bare P. Nothing here tests a layer against breaking up, or against a compound of the film.", "known_errors": ["Against 9 binding energies of H, O and small molecules on Ru, Rh and Ir, derived from measurements, the mean absolute error was 0.33 eV (29% of the mean size) in rev-vdW-DF2, 0.49 (43%) in r²SCAN+rVV10, 0.33 (29%) in optB88-vdW and 0.29 (25%) in RPBE. In rev-vdW-DF2, all of them were too strong. RPBE's error is mostly that of NH₃ and two alkanes, which it binds too weakly or not at all. In rev-vdW-DF2, 7 differences between them of over 0.2 eV (0.61 on average) were 25% off, and 100% had the right sign. So rev-vdW-DF2 missed our pass mark (0.2 eV and 25%, with differences under 50% off and 85% right in sign). Trends between faces are barely tested. No measured case had a halogen, a precursor or a large ligand, or was on Mo or a compound.", "Against the 7 densest layers seen in vacuum on Ru and Rh, the mean absolute error was 0.10 of a layer (17% of the mean size) in rev-vdW-DF2, 0.14 (23%) in r²SCAN+rVV10, 0.10 (17%) in optB88-vdW and 0.08 (14%) in RPBE. Ours end where one more molecule binds by under 30 kT, partly at assumed temperatures, and Cl's and Br's were 56% and 31% too dense in rev-vdW-DF2, though slow sticking may limit the measured ones. Against 2 measured falls of binding with coverage on Ru, the mean absolute error was 0.18 eV (41% of the mean size) in rev-vdW-DF2, 0.15 (34%) in r²SCAN+rVV10, 0.18 (40%) in optB88-vdW and 0.07 (16%) in RPBE. So rev-vdW-DF2 met our pass mark (20% in the layers, and 0.2 eV and 50% in the falls). No measured case was of a large ligand, or on Mo or a compound.", "For 42 random fragments and faces, a search twice as long from another seed differed by 0.010 eV a copy on average over 216 counts (4% of their mean change with coverage), and 0.24 at worst, where no atom of the slab had moved by over 0.8 Å. Where one had, it was 0.037 eV a copy on average over 69 counts (11% of their mean change with coverage), and 0.23 at worst.", "In 54 random cases with no spin in the narrower cells, VASP's r²SCAN+rVV10 gave the changes in a copy's mean energy with coverage within 0.011 eV of this program's on average (2.4% of their mean size), and 0.05 eV at worst."], "search": "At each count the learned potential PET-MAD began 64 to 80 relaxations, of ordered and random arrangements and of changes to the lowest. Another learned potential also ranked the lowest, with short anneals. DFT relaxed up to 4 of each count, and a lower one may exist.", "reaction": "CH4(g) → C* + 2 H2(g)", "how_to_read": "A further copy's energy is the mean for those added since the row before. Structures have z from the clean slab's highest atom. Only the last listed copy vibrates, with everything else still, and it needn't be a typical one.", "clean_face_in_rev-vdW-DF2": {"sides_Å": [[10.84, 0.0], [-5.42, 9.39]], "repeats_of_its_smallest_cell": 16, "work_function_eV": 5.3, "highest_atoms_Å": "Ru 0.01 1.56 -2.06; Ru -1.35 3.91 -2.06; Ru -2.70 6.26 -2.06; Ru -4.06 8.60 -2.06; Ru 2.72 1.56 -2.06; Ru 1.36 3.91 -2.06; Ru 0.01 6.26 -2.06; Ru -1.35 8.60 -2.06; Ru 5.43 1.56 -2.06; Ru 4.07 3.91 -2.06; Ru 2.72 6.26 -2.06; Ru 1.36 8.60 -2.06; Ru 8.14 1.56 -2.06; Ru 6.78 3.91 -2.06; Ru 5.43 6.26 -2.06; Ru 4.07 8.60 -2.06; Ru 1.36 0.78 0.00; Ru 0.00 3.13 0.00; Ru -1.35 5.48 0.00; Ru -2.71 7.82 0.00; Ru 4.07 0.78 0.00; Ru 2.71 3.13 0.00; Ru 1.36 5.48 0.00; Ru 0.00 7.82 0.00; Ru 6.78 0.78 0.00; Ru 5.42 3.13 0.00; Ru 4.07 5.48 0.00; Ru 2.71 7.82 0.00; Ru 9.49 0.78 0.00; Ru 8.13 3.13 0.00; Ru 6.78 5.48 0.00; Ru 5.42 7.82 0.00"}, "layers": [{"copies": 1, "per_nm²": 1.0, "each_further_copy_eV": {"rev-vdW-DF2": 1.1, "r²SCAN+rVV10": 1.13, "optB88-vdW": 1.15, "RPBE": 1.46, "range": "0.36 eV, 30% of their mean size (0.05 eV without RPBE)", "signs": "agree"}, "in_rev-vdW-DF2": {"copies_by_their_bonds": {"C to 3 Ru": 1}, "bonds_to_the_slab_Å": {"C–Ru": "1.92 to 1.93"}, "mean_bader_charge_e": -0.63, "work_function_eV": 5.39, "largest_move_of_a_slab_atom_Å": 0.12, "the_last_copy's_wavenumbers_cm-1": "499 501 565", "structure_Å": "C 4.07 8.61 1.04"}}, {"copies": 4, "per_nm²": 3.9, "each_further_copy_eV": {"rev-vdW-DF2": 1.3, "r²SCAN+rVV10": 1.36, "optB88-vdW": 1.35, "RPBE": 1.65, "range": "0.35 eV, 25% of their mean size (0.06 eV without RPBE)", "signs": "agree"}, "mean_of_all_copies_eV": {"rev-vdW-DF2": 1.25, "r²SCAN+rVV10": 1.3, "optB88-vdW": 1.3, "RPBE": 1.6}, "in_rev-vdW-DF2": {"copies_by_their_bonds": {"C to 3 Ru": 4}, "bonds_to_the_slab_Å": {"C–Ru": "1.92 to 1.93"}, "to_the_nearest_other_copy_Å": "4.69 to 4.70", "mean_bader_charge_e": -0.61, "work_function_eV": 5.69, "largest_move_of_a_slab_atom_Å": 0.1, "the_last_copy's_wavenumbers_cm-1": "477 479 586", "structure_Å": "C 4.07 8.61 1.09; C -2.71 6.26 1.09; C 5.42 1.56 1.09; C 1.36 3.91 1.09"}}, {"copies": 6, "per_nm²": 5.9, "each_further_copy_eV": {"rev-vdW-DF2": 1.89, "r²SCAN+rVV10": 2.01, "optB88-vdW": 1.96, "RPBE": 2.27, "range": "0.38 eV, 19% of their mean size (0.12 eV without RPBE)", "signs": "agree"}, "mean_of_all_copies_eV": {"rev-vdW-DF2": 1.46, "r²SCAN+rVV10": 1.54, "optB88-vdW": 1.52, "RPBE": 1.82}, "in_rev-vdW-DF2": {"copies_by_their_bonds": {"C to 3 Ru": 6}, "bonds_to_the_slab_Å": {"C–Ru": "1.88 to 2.01"}, "to_the_nearest_other_copy_Å": "2.96 to 4.46", "mean_bader_charge_e": -0.56, "work_function_eV": 5.88, "largest_move_of_a_slab_atom_Å": 0.26, "the_last_copy's_wavenumbers_cm-1": "441 512 608", "structure_Å": "C -3.86 8.71 1.16; C 1.49 3.98 1.14; C 5.43 1.55 1.11; C 5.43 6.03 1.16; C 3.88 8.71 1.16; C -1.47 3.97 1.14"}}, {"copies": 8, "per_nm²": 7.9, "each_further_copy_eV": {"rev-vdW-DF2": 2.31, "r²SCAN+rVV10": 2.45, "optB88-vdW": 2.37, "RPBE": 2.65, "range": "0.34 eV, 14% of their mean size (0.14 eV without RPBE)", "signs": "agree"}, "mean_of_all_copies_eV": {"rev-vdW-DF2": 1.67, "r²SCAN+rVV10": 1.77, "optB88-vdW": 1.73, "RPBE": 2.03}, "in_rev-vdW-DF2": {"copies_by_their_bonds": {"C to 3 Ru": 8}, "bonds_to_the_slab_Å": {"C–Ru": "1.86 to 2.03"}, "to_the_nearest_other_copy_Å": "2.71 to 3.14", "mean_bader_charge_e": -0.52, "work_function_eV": 5.97, "largest_move_of_a_slab_atom_Å": 0.24, "the_last_copy's_wavenumbers_cm-1": "473 531 607", "structure_Å": "C 1.38 3.76 1.16; C 3.92 8.53 1.19; C -3.84 8.72 1.18; C 8.16 4.73 1.29; C 5.27 1.62 1.15; C 5.32 6.06 1.23; C 0.05 6.41 1.20; C 8.14 1.58 1.22"}}, {"copies": 10, "per_nm²": 9.8, "each_further_copy_eV": {"rev-vdW-DF2": 2.86, "r²SCAN+rVV10": 3.05, "optB88-vdW": 2.93, "RPBE": 3.24, "range": "0.38 eV, 13% of their mean size (0.19 eV without RPBE)", "signs": "agree"}, "mean_of_all_copies_eV": {"rev-vdW-DF2": 1.91, "r²SCAN+rVV10": 2.02, "optB88-vdW": 1.97, "RPBE": 2.27}, "in_rev-vdW-DF2": {"copies_by_their_bonds": {"C to 3 Ru": 10}, "bonds_to_the_slab_Å": {"C–Ru": "1.84 to 2.03"}, "to_the_nearest_other_copy_Å": "2.72 to 3.15", "mean_bader_charge_e": -0.47, "work_function_eV": 5.98, "largest_move_of_a_slab_atom_Å": 0.23, "the_last_copy's_wavenumbers_cm-1": "445 544 620", "structure_Å": "C -1.39 8.53 1.24; C 4.21 4.15 1.23; C -1.50 4.15 1.23; C 6.78 2.33 1.29; C 6.78 6.86 1.29; C 2.74 1.54 1.24; C -0.03 1.54 1.24; C 1.36 4.16 1.21; C 1.36 8.56 1.22; C 4.11 8.53 1.24"}}, {"copies": 12, "per_nm²": 11.8, "each_further_copy_eV": {"rev-vdW-DF2": 3.33, "r²SCAN+rVV10": 3.59, "optB88-vdW": 3.43, "RPBE": 3.74, "range": "0.41 eV, 12% of their mean size (0.26 eV without RPBE)", "signs": "agree"}, "mean_of_all_copies_eV": {"rev-vdW-DF2": 2.15, "r²SCAN+rVV10": 2.28, "optB88-vdW": 2.22, "RPBE": 2.52}, "in_rev-vdW-DF2": {"copies_by_their_bonds": {"C to 3 Ru": 12}, "bonds_to_the_slab_Å": {"C–Ru": "1.84 to 1.97"}, "to_the_nearest_other_copy_Å": "2.55 to 3.04", "mean_bader_charge_e": -0.43, "work_function_eV": 5.95, "largest_move_of_a_slab_atom_Å": 0.21, "the_last_copy's_wavenumbers_cm-1": "515 534 585", "structure_Å": "C 3.99 8.64 1.26; C -4.03 8.56 1.27; C 2.71 4.80 1.32; C 5.50 1.63 1.25; C 1.44 8.65 1.26; C -1.38 3.90 1.23; C -0.01 6.16 1.27; C 2.71 1.71 1.31; C -1.39 8.57 1.27; C -0.08 1.63 1.25; C 5.43 6.16 1.27; C 6.80 3.91 1.23"}}, {"copies": 14, "per_nm²": 13.8, "each_further_copy_eV": {"rev-vdW-DF2": 4.05, "r²SCAN+rVV10": 4.31, "optB88-vdW": 4.12, "RPBE": 4.45, "range": "0.40 eV, 9% of their mean size (0.26 eV without RPBE)", "signs": "agree"}, "mean_of_all_copies_eV": {"rev-vdW-DF2": 2.42, "r²SCAN+rVV10": 2.57, "optB88-vdW": 2.49, "RPBE": 2.79}, "in_rev-vdW-DF2": {"copies_by_their_bonds": {"C to 3 Ru": 14}, "bonds_to_the_slab_Å": {"C–Ru": "1.85 to 1.99"}, "to_the_nearest_other_copy_Å": "2.58 to 2.98", "mean_bader_charge_e": -0.4, "work_function_eV": 5.9, "largest_move_of_a_slab_atom_Å": 0.23, "the_last_copy's_wavenumbers_cm-1": "508 539 581", "structure_Å": "C 4.00 8.54 1.30; C -4.10 8.63 1.30; C -2.71 6.22 1.30; C 2.71 4.69 1.34; C 5.40 1.65 1.30; C 1.42 8.55 1.29; C -1.27 3.89 1.29; C 0.13 6.19 1.33; C 2.71 1.71 1.33; C 8.13 1.56 1.30; C -1.32 8.63 1.30; C 0.02 1.65 1.30; C 5.29 6.19 1.33; C 6.69 3.88 1.30"}}, {"copies": 16, "per_nm²": 15.7, "each_further_copy_eV": {"rev-vdW-DF2": 4.27, "r²SCAN+rVV10": 4.62, "optB88-vdW": 4.35, "RPBE": 4.67, "range": "0.40 eV, 9% of their mean size (0.35 eV without RPBE)", "signs": "agree"}, "mean_of_all_copies_eV": {"rev-vdW-DF2": 2.65, "r²SCAN+rVV10": 2.83, "optB88-vdW": 2.72, "RPBE": 3.03}, "in_rev-vdW-DF2": {"copies_by_their_bonds": {"C to 3 Ru": 16}, "bonds_to_the_slab_Å": {"C–Ru": "1.94"}, "to_the_nearest_other_copy_Å": "2.71", "mean_bader_charge_e": -0.36, "work_function_eV": 5.85, "largest_move_of_a_slab_atom_Å": 0.21, "the_last_copy's_wavenumbers_cm-1": "509 542 547", "structure_Å": "C 2.70 6.26 1.36; C -0.01 1.57 1.36; C 5.41 6.26 1.36; C -4.08 8.61 1.36; C -0.01 6.26 1.36; C 5.41 1.57 1.36; C -1.36 3.92 1.36; C -2.72 6.26 1.36; C 6.77 3.92 1.36; C -1.36 8.61 1.36; C 4.06 3.92 1.36; C 2.70 1.57 1.36; C 1.35 3.92 1.36; C 4.06 8.61 1.36; C 8.12 1.57 1.35; C 1.35 8.61 1.36"}}], "denser_layers": "With 17 copies PET-MAD's relaxations left no such layer: two copies came within bonding distance (32 starts). DFT didn't try that count. So the last row is where the search ended, and a real layer may saturate before or after it.", "whether_the_methods_agree_on_further_copies": {"margin_eV": 0.05, "on_each_member's_sign": {"agree": 8, "disagree": 0}, "on_each_pair's_order": {"agree": 28, "disagree": 0}}, "run_times": ["a search for a fragment's layers with the learned potential PET-MAD (84 atoms): 787 s on 16 vCPUs (AMD EPYC).", "anneals by molecular dynamics, and relaxations with a learned potential, and not DFT, 8 runs (65 to 80 atoms): 75 to 98 s each on one shared H100.", "relaxations with a learned potential, and not DFT, 8 runs (65 to 80 atoms): 1 s each on one shared H100.", "rev-vdW-DF2 relaxation of a slab in our DFT code, 29 runs (64 to 80 atoms): 25 to 63 s each on 16 vCPUs (AMD EPYC).", "rev-vdW-DF2 single point on a slab in our DFT code, with a search for lower electronic states, 10 runs (64 to 80 atoms): 16 to 310 s each on 16 vCPUs (AMD EPYC).", "r²SCAN+rVV10 single point on a slab in our DFT code, with a search for lower electronic states, 9 runs (64 to 80 atoms): 103 to 135 s each on 16 vCPUs (AMD EPYC).", "optB88-vdW single point on a slab in our DFT code, with a search for lower electronic states, 9 runs (64 to 80 atoms): 32 to 61 s each on 16 vCPUs (AMD EPYC).", "RPBE single point on a slab in our DFT code, with a search for lower electronic states, 9 runs (64 to 80 atoms): 24 to 38 s each on 16 vCPUs (AMD EPYC).", "rev-vdW-DF2 force constants of an adsorbate by finite differences in our DFT code, 8 runs (65 to 80 atoms): 60 to 74 s each on 16 vCPUs (AMD EPYC)."]}